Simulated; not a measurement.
{"formula": "Ti3MoGa", "space_group": "Cmcm", "property": "plasma frequency and Fermi velocity", "method": {"name": "r²SCAN", "program": "The DFT code and BoltzTraP2 26.3.1", "known_error": "In our tests on 28 metals, its plasma frequencies missed the measured ones by 13% in the median and were mostly too high, most of all in the magnets Fe and FeSn, at 1.7 and 2.6 times the measured."}, "notes": ["BoltzTraP2 interpolated the bands from 240 irreducible k-points. The sums over the Fermi surface are at 300 K, without spin–orbit coupling. The plasma frequency is Drude's, unscreened. All electrons are taken to have one mean free path λ, which isn't calculated. Correlations that make electrons heavier are left out."], "values": {"plasma_frequency_eV": 2.47, "rms_fermi_velocity_1e5_m_per_s": 1.92, "resistivity_times_mean_free_path_1e-16_ohm_m2": 17.7, "lowest_plasma_frequency_eV": 2.03, "highest_plasma_frequency_eV": 2.72, "resistivity_times_mean_free_path_along_best_axis_1e-16_ohm_m2": 15.7, "resistivity_times_mean_free_path_along_worst_axis_1e-16_ohm_m2": 23.8}, "structure": {"cell": {"a": 4.345, "b": 16.706, "c": 4.384}, "sites": [["Ti", "4c", 0, 0.054, 0.25], ["Ti", "4c", 0, 0.2506, 0.25], ["Ti", "4c", 0, 0.4446, 0.25], ["Mo", "4c", 0, 0.8459, 0.25], ["Ga", "4c", 0, 0.6543, 0.25]], "relaxed_in": "r²SCAN", "starting_structure": "a calculated one from the Alexandria database"}, "ground_state": {"method": "r²SCAN", "program": "dft", "energy_above_hull_meV_per_atom": 41, "magnetic_order": "none"}, "notes_on_the_results": {"notes": ["The plasma frequency is 2.72 eV along c, 2.60 along a and 2.03 along b, with a root mean square of 2.47. On their own k-mesh, these sums have 1.01 states per eV and atom at the Fermi level.", "The resistivity times λ is 15.7 × 10⁻¹⁶ Ω m² along c, 15.7 along a and 23.8 along b, with a harmonic mean of 17.7."]}, "run_times": {"this_property": ["r²SCAN single point with band energies, 3 runs (10 atoms, 270 k-points): from 8 s (bands at 112 k-points) to 15 s (bands at 320 k-points) on 16 vCPUs (AMD EPYC), summing to 33 s.", "BoltzTraP2, band interpolation and Boltzmann transport, 2 runs (10 atoms, 8 bands): 3 s (112 irreducible k-points) and 3 s (240 irreducible k-points) on 4 vCPUs (Intel Xeon).", "Together these used 9.2 vCPU-minutes."]}}